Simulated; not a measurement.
{"material": "amorphous SiO₂/largely crystalline HfO₂ with an oxide layer of 75% Sr and 25% La", "family": "dipole layers between amorphous silica and largely crystalline hafnia", "design": {"dopant": "La", "codopant": "Sr", "share": 75}, "added_cations_1e14_per_cm2": {"La": 1.81, "Sr": 5.44}, "method": "Learned potentials made this structure. NEP89 quenched the two films, and PET-MAD relaxed them, and then, with every mass set to 25 u, melted the middle of the stack at 5000 K, held it at 3200 K for 4.5 ps, cooled it to 1400 K in 9 ps and then to 100 K, and relaxed it. r²SCAN at 500 eV (PAW, Γ point, dipole correction) then relaxed it for up to 12 steps, towards 0.12 eV/Å. Atoms tagged 0 stayed where the potentials put them, and those tagged 2 moved as one body. The undoped stacks' and crystalline oxides' values were calculated beforehand in the DFT code, with the same PAW files. A threshold shift is the vacuum step of a blank, which is the same stack with a layer of HfO₂, less this stack's.", "check_against_measurements": "This method missed its check: for six elements, differences between mean shifts were 0.32 V off, where 0.25 was allowed and predicting no change gives 0.44. That supports a large change's direction, and not its size. The other quantities are unchecked. Measured with Sr alone, in other stacks: the most negative of five caps of unknown dose (Kirsch et al., Applied Physics Letters, 2008), whose shifts were 0.25 to 0.6 V in size (Sivasubramani et al., VLSI Symposium 2007).", "limits": "There is no silicon channel, gate metal or fixed charge, and the layer was put at the interface by hand. The potentials have no explicit long-range electrostatics. PET-MAD's energies favour large dipoles more than r²SCAN's do, so it probably exaggerates differences between layers. The slab's free faces can set its gap. The melt's height is fixed by an assumed volume for each oxide, which the added thickness mostly repeats.", "note": "This is one small glass. Its step scatters from glass to glass by 0.6 to 1.2 V, depending on the layer, so only the mean of many is a prediction. A state's shares are as the DFT code divides it among the atoms, and another division would give other shares.", "zero_of_the_shifts": "The blank only adds HfO₂ to HfO₂, which should shift nothing, yet its vacuum step lies 0.26 ± 0.05 V from that of the stack with no layer, for an unknown cause. So the zero of these shifts is unsure by about that much, and those from the blank were mostly more negative than the measured ones.", "threshold_shift_of_all_cells_V": {"mean": -1.017, "standard_error": 0.077, "cells": 128, "mean_from_the_stack_with_no_layer": -0.752}, "r2SCAN": {"vacuum_step_hafnia_less_silica_eV": -1.103, "slab_gap_eV": 4.187, "highest_filled_state_shares": {"O": 0.94, "Si": 0.0, "Hf": 0.01, "La": 0.02, "Sr": 0.02}, "lowest_empty_state_shares": {"O": 0.39, "Si": 0.0, "Hf": 0.61, "La": 0.0, "Sr": 0.0}, "threshold_shift_V": -0.068, "largest_force_left_eV_per_angstrom": 0.062, "dopants": {"La": {"effective_coordination_number": 4.68, "oxygen_bond_angstrom": 2.39, "share_of_its_oxygens_on_Si": 0.33, "share_of_its_oxygens_on_Hf": 0.67}, "Sr": {"effective_coordination_number": 5.0, "oxygen_bond_angstrom": 2.5, "share_of_its_oxygens_on_Si": 0.77, "share_of_its_oxygens_on_Hf": 0.27}}, "Si_O_Si_bridges": 41, "oxygens_on_one_Si": 14, "O_O_bonds": 0}, "structure_from_the_learned_potentials": {"cell_angstrom": [10.5, 10.5, 29.0], "elements": "O O O O O Si Si O O O O O O O Si O O Si O O O Si Si Si Si O O Si O O O Si O Si O O O O O O O Si O O O Si O Si O O Si Si O O Si O Si O O Si Si O O O Si O Si O O Si O Si Hf Hf Hf Hf Hf O O O O Hf O O Hf O Hf Hf Hf O O O O Hf O Hf O O O O O O O O O O O O O O O Hf Hf O Hf O Hf O O O Hf O Hf O O O O Hf O Hf O Hf Hf Hf O O O O O O O O O Hf O La Sr O O Sr La Sr O O O O Sr O Sr O Sr", "tags": "11101111001111100001111010001011000001101101100001000001001011000110000121212121212221212211122211122221221121121221221211112211111121221221221111111111111111111", "positions_angstrom": [[3.92, 8.174, 18.091], [2.218, 7.78, 10.574], [2.148, 4.627, 10.011], [6.349, 4.383, 5.705], [7.024, 8.948, 9.281], [3.203, 6.7, 14.752], [1.567, 3.672, 11.242], [3.25, 10.348, 16.631], [3.03, 7.819, 6.058], [0.044, 4.913, 8.436], [10.257, 0.235, 9.978], [8.048, 3.892, 11.858], [8.279, 9.951, 11.512], [9.068, 8.269, 18.072], [3.829, 1.357, 16.455], [4.617, 9.996, 6.226], [5.6, 1.878, 5.712], [1.66, 4.864, 8.492], [2.139, 3.711, 7.46], [2.406, 4.034, 12.499], [7.72, 7.339, 11.355], [6.453, 3.678, 11.606], [2.458, 8.85, 9.414], [7.954, 4.515, 5.97], [6.223, 6.737, 10.902], [3.749, 8.804, 8.407], [10.024, 2.492, 7.391], [2.183, 3.877, 5.839], [6.208, 2.914, 10.171], [4.959, 3.397, 7.785], [0.243, 9.697, 12.47], [9.306, 3.1, 11.291], [3.728, 3.622, 5.409], [8.817, 10.15, 6.106], [9.662, 0.844, 5.374], [1.021, 2.878, 5.244], [1.15, 9.013, 8.404], [5.988, 3.018, 12.977], [6.367, 6.489, 9.28], [2.187, 6.271, 7.897], [5.9, 5.229, 11.495], [2.943, 1.234, 10.805], [5.723, 0.973, 8.184], [9.497, 8.343, 9.801], [2.637, 10.256, 10.242], [6.803, 7.678, 8.257], [1.872, 5.429, 5.43], [10.202, 9.527, 8.888], [5.679, 7.827, 7.088], [4.287, 1.782, 17.988], [5.149, 3.364, 6.157], [10.038, 2.383, 5.764], [9.385, 9.998, 7.607], [8.171, 4.303, 7.585], [5.798, 0.552, 6.602], [3.871, 2.017, 9.742], [9.48, 3.697, 8.333], [8.848, 3.365, 5.224], [9.49, 1.672, 12.06], [4.233, 8.568, 6.893], [8.064, 8.708, 10.505], [9.125, 2.963, 9.704], [7.244, 10.468, 6.223], [8.555, 5.945, 5.453], [9.135, 7.288, 6.172], [1.559, 2.137, 10.763], [5.242, 2.323, 8.981], [8.223, 7.359, 7.531], [0.26, 7.228, 6.35], [1.817, 6.752, 6.386], [8.934, 8.699, 5.371], [9.826, 0.12, 11.556], [0.947, 1.34, 23.34], [5.234, 4.862, 19.61], [3.542, 3.09, 22.255], [10.403, 8.287, 19.628], [8.79, 6.59, 22.232], [3.811, 3.064, 20.102], [2.425, 4.839, 21.96], [6.343, 6.625, 19.756], [7.67, 4.841, 21.947], [2.551, 3.155, 18.366], [4.912, 3.094, 23.729], [7.354, 10.084, 23.765], [6.206, 1.338, 23.351], [9.04, 10.102, 20.044], [3.542, 6.592, 22.253], [7.828, 3.082, 18.224], [8.788, 10.09, 22.231], [2.099, 3.088, 23.776], [9.161, 5.032, 17.944], [1.346, 8.319, 18.077], [3.79, 6.574, 20.105], [6.207, 4.84, 23.349], [10.157, 3.09, 23.707], [0.951, 4.838, 23.342], [1.682, 1.251, 18.338], [6.865, 7.041, 16.572], [4.019, 8.121, 14.637], [4.952, 1.346, 21.77], [4.952, 8.34, 21.768], [7.356, 6.59, 23.763], [2.097, 6.59, 23.769], [1.069, 9.994, 19.972], [7.671, 8.339, 21.944], [10.199, 1.343, 21.75], [6.373, 3.192, 19.915], [1.946, 6.844, 13.656], [10.2, 8.344, 21.752], [6.63, 4.789, 18.048], [1.3, 4.761, 17.942], [6.208, 8.338, 23.347], [7.788, 6.581, 18.305], [7.355, 3.091, 23.765], [0.951, 8.341, 23.34], [3.837, 4.842, 18.178], [3.54, 10.093, 22.252], [4.911, 10.093, 23.724], [5.011, 1.217, 15.384], [2.096, 10.091, 23.773], [2.505, 9.888, 18.488], [9.059, 3.14, 19.988], [5.275, 1.546, 19.709], [6.466, 9.105, 18.607], [10.158, 6.591, 23.706], [4.911, 6.592, 23.728], [4.249, 5.506, 14.367], [5.102, 8.228, 19.716], [8.94, 5.886, 14.386], [2.537, 6.512, 18.275], [1.088, 3.138, 19.848], [10.416, 4.834, 19.594], [8.788, 3.091, 22.232], [0.043, 1.326, 19.642], [2.424, 1.342, 21.957], [10.199, 4.838, 21.754], [6.848, 1.235, 18.495], [2.426, 8.344, 21.959], [4.95, 4.845, 21.769], [4.024, 10.132, 19.988], [10.155, 10.096, 23.706], [7.67, 1.34, 21.954], [9.049, 6.575, 20.102], [8.136, 10.18, 18.016], [1.079, 6.527, 19.772], [5.446, 8.97, 16.229], [3.816, 2.968, 13.949], [3.458, 1.082, 12.299], [0.03, 4.139, 11.545], [7.298, 1.462, 14.599], [6.988, 5.216, 15.159], [0.27, 5.307, 15.789], [7.511, 10.107, 16.142], [5.096, 7.703, 11.41], [9.359, 1.383, 17.997], [2.792, 2.596, 16.225], [3.437, 6.048, 11.75], [2.468, 6.47, 16.205], [10.195, 7.056, 12.544], [7.731, 3.191, 16.174], [2.828, 9.236, 12.679]]}, "structure_after_r2SCAN": {"cell_angstrom": [10.5, 10.5, 29.0], "elements": "O O O O O Si Si O O O O O O O Si O O Si O O O Si Si Si Si O O Si O O O Si O Si O O O O O O O Si O O O Si O Si O O Si Si O O Si O Si O O Si Si O O O Si O Si O O Si O Si Hf Hf Hf Hf Hf O O O O Hf O O Hf O Hf Hf Hf O O O O Hf O Hf O O O O O O O O O O O O O O O Hf Hf O Hf O Hf O O O Hf O Hf O O O O Hf O Hf O Hf Hf Hf O O O O O O O O O Hf O La Sr O O Sr La Sr O O O O Sr O Sr O Sr", "tags": "11101111001111100001111010001011000001101101100001000001001011000110000121212121212221212211122211122221221121121221221211112211111121221221221111111111111111111", "positions_angstrom": [[3.968, 8.242, 17.898], [2.205, 7.84, 10.581], [2.151, 4.638, 10.004], [6.349, 4.383, 5.705], [7.013, 8.953, 9.269], [3.2, 6.73, 14.643], [1.57, 3.69, 11.237], [3.248, 10.408, 16.428], [3.03, 7.819, 6.058], [0.044, 4.913, 8.436], [10.24, 0.245, 9.972], [8.065, 3.993, 11.786], [8.246, 9.967, 11.49], [9.113, 8.349, 17.887], [3.86, 1.404, 16.293], [4.617, 9.996, 6.226], [5.6, 1.878, 5.712], [1.66, 4.864, 8.492], [2.139, 3.711, 7.46], [2.406, 4.067, 12.49], [7.716, 7.34, 11.341], [6.483, 3.701, 11.533], [2.46, 8.887, 9.41], [7.954, 4.515, 5.97], [6.222, 6.734, 10.882], [3.749, 8.804, 8.407], [10.024, 2.492, 7.391], [2.183, 3.877, 5.839], [6.272, 2.922, 10.109], [4.959, 3.397, 7.785], [0.192, 9.76, 12.481], [9.306, 3.138, 11.277], [3.728, 3.622, 5.409], [8.817, 10.15, 6.106], [9.662, 0.844, 5.374], [1.021, 2.878, 5.244], [1.15, 9.013, 8.404], [6.048, 2.983, 12.876], [6.381, 6.478, 9.264], [2.187, 6.271, 7.897], [5.874, 5.225, 11.455], [2.937, 1.265, 10.795], [5.723, 0.973, 8.184], [9.488, 8.353, 9.802], [2.63, 10.308, 10.196], [6.803, 7.678, 8.257], [1.872, 5.429, 5.43], [10.202, 9.527, 8.888], [5.679, 7.827, 7.088], [4.313, 1.806, 17.826], [5.149, 3.364, 6.157], [10.038, 2.383, 5.764], [9.385, 9.998, 7.607], [8.171, 4.303, 7.585], [5.798, 0.552, 6.602], [3.904, 2.062, 9.779], [9.48, 3.697, 8.333], [8.848, 3.365, 5.224], [9.432, 1.705, 12.05], [4.233, 8.568, 6.893], [8.05, 8.712, 10.495], [9.147, 2.953, 9.698], [7.244, 10.468, 6.223], [8.555, 5.945, 5.453], [9.135, 7.288, 6.172], [1.551, 2.166, 10.736], [5.255, 2.327, 8.974], [8.223, 7.359, 7.531], [0.26, 7.228, 6.35], [1.817, 6.752, 6.386], [8.934, 8.699, 5.371], [9.781, 0.153, 11.541], [1.013, 1.415, 23.145], [5.298, 4.94, 19.405], [3.608, 3.165, 22.06], [10.455, 8.361, 19.435], [8.856, 6.665, 22.036], [3.883, 3.128, 19.914], [2.491, 4.914, 21.764], [6.399, 6.703, 19.531], [7.736, 4.916, 21.752], [2.603, 3.211, 18.217], [4.978, 3.169, 23.533], [7.42, 10.159, 23.57], [6.272, 1.413, 23.156], [9.098, 10.183, 19.847], [3.608, 6.667, 22.057], [7.882, 3.144, 18.042], [8.854, 10.165, 22.036], [2.165, 3.162, 23.581], [9.216, 5.092, 17.754], [1.397, 8.391, 17.909], [3.851, 6.649, 19.914], [6.273, 4.915, 23.153], [10.223, 3.164, 23.512], [1.017, 4.912, 23.147], [1.707, 1.321, 18.15], [6.896, 7.127, 16.386], [3.986, 8.161, 14.522], [5.018, 1.421, 21.574], [5.018, 8.415, 21.573], [7.422, 6.665, 23.568], [2.163, 6.665, 23.573], [1.127, 10.067, 19.795], [7.737, 8.414, 21.749], [10.265, 1.418, 21.555], [6.429, 3.27, 19.7], [1.93, 6.85, 13.567], [10.266, 8.419, 21.557], [6.683, 4.862, 17.827], [1.349, 4.805, 17.795], [6.274, 8.412, 23.152], [7.857, 6.651, 18.105], [7.421, 3.166, 23.57], [1.017, 8.416, 23.144], [3.885, 4.902, 17.998], [3.606, 10.168, 22.056], [4.977, 10.168, 23.528], [5.075, 1.262, 15.258], [2.162, 10.166, 23.577], [2.55, 9.961, 18.309], [9.117, 3.209, 19.798], [5.338, 1.614, 19.525], [6.51, 9.201, 18.415], [10.224, 6.666, 23.511], [4.977, 6.666, 23.533], [4.269, 5.557, 14.259], [5.156, 8.305, 19.516], [9.001, 5.872, 14.311], [2.578, 6.577, 18.119], [1.151, 3.2, 19.695], [10.467, 4.898, 19.412], [8.854, 3.166, 22.037], [0.09, 1.396, 19.45], [2.49, 1.417, 21.762], [10.265, 4.913, 21.559], [6.9, 1.303, 18.308], [2.492, 8.419, 21.763], [5.016, 4.92, 21.574], [4.074, 10.199, 19.804], [10.221, 10.171, 23.51], [7.736, 1.414, 21.758], [9.1, 6.647, 19.904], [8.189, 10.253, 17.819], [1.127, 6.597, 19.603], [5.491, 9.05, 16.036], [3.902, 3.033, 13.853], [3.409, 1.107, 12.3], [0.038, 4.152, 11.547], [7.387, 1.487, 14.432], [6.999, 5.247, 15.042], [0.358, 5.13, 15.598], [7.579, 10.159, 15.952], [5.114, 7.717, 11.375], [9.41, 1.463, 17.801], [2.838, 2.658, 16.064], [3.42, 6.106, 11.698], [2.463, 6.49, 16.076], [10.15, 7.092, 12.561], [7.801, 3.228, 15.996], [2.683, 9.309, 12.71]]}, "run_times": ["melt and quench of 2 cells with the learned potential PET-MAD, 64 runs (161 atoms): 2,054 to 5,359 s each on 4 vCPUs (AMD EPYC, Intel Xeon).", "r²SCAN relaxation, 128 runs (161 atoms): 134 to 1,491 s each on 16 vCPUs (AMD EPYC, Intel Xeon).", "HSE06 single point, 4 runs (161 atoms): 350 to 534 s each on 16 vCPUs (AMD EPYC)."]}